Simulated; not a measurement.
{"reaction": "AlMe2(vinyl) → AlMe2 + vinyl", "what": "Loss of vinyl from dimethyl(vinyl)aluminium as a radical, in the gas", "ligands": {"Me": "methyl", "vinyl": "vinyl"}, "about": "Each species is calculated as one uncharged molecule in vacuum, in its lowest form found, whatever its form in a real solid, liquid or vapour. Molecules are chosen to fill series, and some have never been made.", "series": ["Loss of vinyl from MMe2(vinyl) as a radical, in the gas", "Loss of X from AlMe2X as a radical, in the gas", "Loss of vinyl from Al(vinyl)Z2 as a radical, in the gas"], "method": {"program": "The DFT code, in Gaussian basis sets, with all electrons and scalar relativity (X2C).", "structures": "Shapes, conformers and spins were searched with the learned potential OrbMol-v2. The lowest few of each spin were then relaxed in PBE0-D3(BJ), which also gave the harmonic vibrations. That used x2c-TZVPPall on C and H, and the energies' basis on other atoms.", "energies": "Single points on those structures, each with a search for lower electronic states, in x2c-TZVPPall (quadruple zeta from K on) with added diffuse functions, and with no counterpoise correction. Open shells are unrestricted, and so is a singlet where that lowers it. Each species has the spin that is lowest in ωB97M-V, which is the main method. ωB97M(2) is a double hybrid.", "CCSD(T)": "On restricted Hartree–Fock orbitals, in x2c-TZVPPall, plus MP2's change on going to x2c-QZVPPall with added diffuse functions. Hf to Hg instead have cc-pwCVTZ-PP and cc-pwCVQZ-PP, with core potentials. The valence is correlated, with any shells just under it, and the rest is frozen. It isn't extrapolated to a complete basis.", "thermal_terms": "An ideal gas at 1 bar, of rigid rotors with PBE0-D3(BJ)'s unscaled harmonic vibrations. The entropy of modes under about 100 cm⁻¹ is damped by Grimme's formula. Only one conformer counts, so entropies and free energies of floppy molecules are rough. All the methods share these terms, and the spin–orbit shift.", "charges_and_bond_orders": "Intrinsic charges and spin populations come from the DFT code's own form of intrinsic atomic orbitals, and bond orders are Wiberg–Mayer indices in similar orbitals.", "spin_orbit_coupling": "Only degenerate radicals' first-order lowering is counted, from their PBE0 orbitals, or for a free atom from the DFT code's built-in PBE atom."}, "check_against_measurements": "This reaction counts as unchecked, as the check had too few cases like it. On 36 measured main-group bond enthalpies (nearly all to H, halogens or alkyls, and none of them to Ga or In), ωB97M-V is off by a mean of 10 kJ/mol (3.1%), and passes the marks that were set beforehand.", "check_of_the_search": "Of 139 random reactions that were searched again, with 2.5 times the effort and other random starts, 0 of 263 species and 2 of 32 saddles came out over 4 kJ/mol lower. The largest fall in a barrier was 41 kJ/mol (13%). The reaction enthalpies moved by a mean of 0.1 kJ/mol (0.04%). That leaves out 1 whose repeat hadn't ended.", "products_less_reactants": {"enthalpy_at_298_K_kJ_per_mol": {"ωB97M-V": 392.6, "PBE0-D3(BJ)": 366.2, "r²SCAN-D4": 354.1, "ωB97M(2)": 390.1, "CCSD(T)": 383.7}, "agreement": "The 5 values agree on its sign. They span 39 kJ/mol, or 10% of ωB97M-V's.", "its_parts_kJ_per_mol": {"ωB97M-V electronic energy": 406.6, "spin–orbit shift": 0.0, "PBE0-D3(BJ) zero-point energy": -16.6, "heating to 298 K": 2.6}, "PBE0-D3(BJ)_entropy_at_298_K_J_per_mol_K": 163, "ωB97M-V_Gibbs_energy_at_1_bar_kJ_per_mol": {"298 K": 344, "500 K": 310, "700 K": 276}, "D3(BJ)_dispersion's_part_of_PBE0's_value_kJ_per_mol": 6.7}, "the_broken_bond_in_PBE0-D3(BJ)": {"ligand": "vinyl", "distances_Å": {"Al–C": 1.949}, "bond_order": 0.82, "relaxed_force_constant_N_per_m": 239, "ligand's_intrinsic_charge_e": -0.36, "ligand's_Bader_charge_e": -0.78, "electronic_energy_to_part_the_unrelaxed_fragments_kJ_per_mol": 405, "their_relaxation_afterwards_kJ_per_mol": {"the rest": -1, "the ligand": -24}}, "ceilings_on_the_rate": {"method": "A rough ceiling, as no path was searched: the equilibrium constant, times the rate at which the two products would rejoin if every collision of hard spheres 5 Å across did so, and at most kT/h. A barrier to rejoining, a change of spin or the need to line up makes the real rate lower, perhaps by powers of ten. It's the forward rate alone, in the high-pressure limit, so a small molecule at a reactor's pressure can be far slower, and a surface far faster. The rates aren't checked against measurements, and an error of 10 kJ/mol changes one 8-fold at 300 °C. The methods share their entropies, whose error can be tenfold too, and isn't in the spread.", "200 °C": {"log10_of_the_rate_per_s": {"ωB97M-V": -24.7, "PBE0-D3(BJ)": -21.8, "r²SCAN-D4": -20.5, "ωB97M(2)": -24.5, "CCSD(T)": -23.8}, "spread_across_methods_in_powers_of_ten": 4.3, "in_ωB97M-V": {"set_by": "the products' parting", "ΔH_kJ_per_mol": 392, "log10_of_the_prefactor_of_exp(−ΔH/RT)_per_s": 18.5}}, "300 °C": {"log10_of_the_rate_per_s": {"ωB97M-V": -17.2, "PBE0-D3(BJ)": -14.8, "r²SCAN-D4": -13.7, "ωB97M(2)": -17.0, "CCSD(T)": -16.4}, "spread_across_methods_in_powers_of_ten": 3.5, "in_ωB97M-V": {"set_by": "the products' parting", "ΔH_kJ_per_mol": 391, "log10_of_the_prefactor_of_exp(−ΔH/RT)_per_s": 18.5}}, "400 °C": {"log10_of_the_rate_per_s": {"ωB97M-V": -11.9, "PBE0-D3(BJ)": -9.8, "r²SCAN-D4": -8.9, "ωB97M(2)": -11.7, "CCSD(T)": -11.2}, "spread_across_methods_in_powers_of_ten": 3.0, "in_ωB97M-V": {"set_by": "the products' parting", "ΔH_kJ_per_mol": 390, "log10_of_the_prefactor_of_exp(−ΔH/RT)_per_s": 18.4}}}, "species": [{"species": "AlMe2(vinyl)", "name": "dimethyl(vinyl)aluminium", "formula": "C4H9Al", "spin": "singlet", "starts_relaxed": {"by the learned potential": 32, "by DFT, until clearly higher": 1}, "in_PBE0-D3(BJ)": {"bonds_to_the_centre": [{"ligand": "Me", "count": 2, "distances_Å": {"Al–C": 1.954}, "bond_order": 0.83, "relaxed_force_constant_N_per_m": 229, "ligand's_intrinsic_charge_e": -0.39}, {"ligand": "vinyl", "count": 1, "distances_Å": {"Al–C": 1.949}, "bond_order": 0.82, "relaxed_force_constant_N_per_m": 239, "ligand's_intrinsic_charge_e": -0.36}], "angles_degrees": {"C–Al–C": [117, 121]}, "centre's_charge_e": {"intrinsic": 1.14, "Bader": 2.3}, "dipole_moment_D": 0.04, "highest_filled_level_eV": -7.61, "orbital_gap_eV": 6.54, "zero_point_energy_kJ_per_mol": 295.3, "entropy_at_298_K_J_per_mol_K": 382, "strongest_harmonic_infrared_bands_[cm⁻¹,km/mol]": [[677, 78], [707, 119], [751, 178], [1217, 62], [3100, 50]], "atoms_Å": "Al 0.000 0.000 0.000; C 1.423 -0.357 -1.291; H 2.127 0.471 -1.394; H 1.013 -0.571 -2.284; H 1.996 -1.244 -1.002; C -1.439 -1.289 0.312; H -1.343 -1.749 1.301; H -2.423 -0.813 0.287; H -1.442 -2.098 -0.422; C -0.990 1.872 1.945; C -0.027 1.644 1.047; H -1.791 1.157 2.118; H -1.036 2.773 2.552; H 0.730 2.422 0.948"}}, {"species": "AlMe2", "name": "dimethylaluminium", "formula": "C2H6Al", "spin": "doublet", "⟨S²⟩_in_ωB97M-V": 0.751, "starts_relaxed": {"by the learned potential": 16, "by DFT, until clearly higher": 1}, "in_PBE0-D3(BJ)": {"bonds_to_the_centre": [{"ligand": "Me", "count": 2, "distances_Å": {"Al–C": 1.969}, "bond_order": 0.87, "relaxed_force_constant_N_per_m": 207, "ligand's_intrinsic_charge_e": -0.38}], "angles_degrees": {"C–Al–C": [118]}, "centre's_charge_e": {"intrinsic": 0.76, "Bader": 1.49}, "centre's_intrinsic_spin_population": 0.82, "dipole_moment_D": 0.43, "highest_filled_level_eV": -4.98, "orbital_gap_eV": 3.22, "zero_point_energy_kJ_per_mol": 182.5, "entropy_at_298_K_J_per_mol_K": 312, "strongest_harmonic_infrared_bands_[cm⁻¹,km/mol]": [[672, 60], [738, 74], [1185, 15], [3021, 20], [3096, 20]], "atoms_Å": "Al 0.000 0.000 0.000; C 1.318 0.238 1.444; H 0.907 0.658 2.362; H 1.767 -0.732 1.685; H 2.128 0.891 1.100; C 0.656 -0.666 -1.733; H 1.182 -1.616 -1.586; H -0.125 -0.820 -2.479; H 1.383 0.043 -2.143"}}, {"species": "vinyl", "name": "vinyl radical", "formula": "C2H3", "smiles": "[CH]=C", "spin": "doublet", "⟨S²⟩_in_ωB97M-V": 0.762}], "run_times": ["search over shapes, conformers and spins, with the learned potential OrbMol-v2, 3 runs (5 to 14 atoms): 14 to 111 s each on 4 vCPUs (AMD EPYC).", "PBE0-D3(BJ) relaxations and vibrations, in the DFT code, 3 runs (5 to 14 atoms): 19 to 112 s each on 4 vCPUs (AMD EPYC).", "single points in four functionals, with PBE0's charges and bond orders, in the DFT code, 3 runs (5 to 14 atoms): 16 to 94 s each on 4 vCPUs (AMD EPYC).", "CCSD(T) in a triple-zeta basis, and MP2 in a quadruple-zeta one, in the DFT code (14 atoms): 37 s on 16 vCPUs (AMD EPYC).", "CCSD(T) in a triple-zeta basis, and MP2 in a quadruple-zeta one, in the DFT code (9 atoms): 18 s on 8 vCPUs (AMD EPYC).", "CCSD(T) in a triple-zeta basis, and MP2 in a quadruple-zeta one, in the DFT code (5 atoms): 8 s on 4 vCPUs (AMD EPYC).", "PBE0-D3(BJ) single points of the two unrelaxed fragments, in the DFT code (9 atoms): 7 s on 4 vCPUs (AMD EPYC)."]}